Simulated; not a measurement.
{"formula": "C32H20Cu2Mo4N4O17", "space_group": "P-1", "property": "electric field gradients and quadrupole couplings", "method": {"name": "r²SCAN+rVV10", "program": "dft", "known_error": "In our tests on 74 crystals, none a known magnet or with a U, 83 quadrupole couplings lay typically 10% from the measured ones, but small ones can be far off, and in four salts with nearly degenerate d orbitals Fe's Mössbauer splittings were mostly 1.6 to 3 times too large."}, "notes": ["The gradients are for atoms at rest. Vzz is the tensor's principal value of largest size. A coupling is the size of eQVzz/h, for the isotope's tabulated quadrupole moment Q (Stone, IAEA, INDC(NDS)-0833, 2021). A site's number counts its element's sites in the structure's order.", "The gradients are those of the magnetic state, whose order, uneven filling of the orbitals or slight distortion can give a site a gradient or an asymmetry that the structure's symmetry forbids. Where it makes a site's atoms differ, the largest is given. An NQR line leaves out the hyperfine field of that order, which would split it.", "Our tests had no ²H, and no ¹⁴N in a molecule. Where water or a CH₃, NH₃ or NH₄ group turns, a measured coupling is an average, and can be far smaller.", "The remaining notes are on the crystal's structure and ground state.", "r²SCAN binds monovalent Cu in oxides too weakly against divalent Cu and the metal, by about 0.1 eV for each Cu atom in our test against measurement. So it makes Cu₂O unstable against CuO and Cu, though the real one is stable.", "Without a U, the gap in r²SCAN+rVV10 of a compound with moments on an open d shell can be several times too narrow.", "r²SCAN+rVV10 can choose the wrong magnetic order, or give one to a crystal that really has none."], "caution": "Some of these results are doubtful; see the notes after them.", "values": {"sites": {"N1": {"Vzz_1e21_V_per_m2": -5.46, "asymmetry": 0.04, "isotope": "14N", "quadrupole_coupling_size_MHz": 2.7, "highest_NQR_line_MHz": 2.05}, "N2": {"Vzz_1e21_V_per_m2": -5.76, "asymmetry": 0.06, "isotope": "14N", "quadrupole_coupling_size_MHz": 2.85, "highest_NQR_line_MHz": 2.18}, "H1": {"Vzz_1e21_V_per_m2": 2.8, "asymmetry": 0.04, "isotope": "2H", "quadrupole_coupling_size_MHz": 0.194, "highest_NQR_line_MHz": 0.147}, "H2": {"Vzz_1e21_V_per_m2": 2.74, "asymmetry": 0.07, "isotope": "2H", "quadrupole_coupling_size_MHz": 0.189, "highest_NQR_line_MHz": 0.145}, "H3": {"Vzz_1e21_V_per_m2": 2.77, "asymmetry": 0.06, "isotope": "2H", "quadrupole_coupling_size_MHz": 0.192, "highest_NQR_line_MHz": 0.146}, "H4": {"Vzz_1e21_V_per_m2": 2.89, "asymmetry": 0.04, "isotope": "2H", "quadrupole_coupling_size_MHz": 0.2, "highest_NQR_line_MHz": 0.152}, "H5": {"Vzz_1e21_V_per_m2": 2.85, "asymmetry": 0.04, "isotope": "2H", "quadrupole_coupling_size_MHz": 0.197, "highest_NQR_line_MHz": 0.15}, "H6": {"Vzz_1e21_V_per_m2": 2.77, "asymmetry": 0.06, "isotope": "2H", "quadrupole_coupling_size_MHz": 0.192, "highest_NQR_line_MHz": 0.146}, "H7": {"Vzz_1e21_V_per_m2": 2.73, "asymmetry": 0.07, "isotope": "2H", "quadrupole_coupling_size_MHz": 0.189, "highest_NQR_line_MHz": 0.145}, "H8": {"Vzz_1e21_V_per_m2": 2.78, "asymmetry": 0.04, "isotope": "2H", "quadrupole_coupling_size_MHz": 0.192, "highest_NQR_line_MHz": 0.146}, "H9": {"Vzz_1e21_V_per_m2": 2.83, "asymmetry": 0.06, "isotope": "2H", "quadrupole_coupling_size_MHz": 0.196, "highest_NQR_line_MHz": 0.149}, "H10": {"Vzz_1e21_V_per_m2": 2.85, "asymmetry": 0.04, "isotope": "2H", "quadrupole_coupling_size_MHz": 0.197, "highest_NQR_line_MHz": 0.15}, "Cu": {"Vzz_1e21_V_per_m2": -11.9, "asymmetry": 0.07, "Vzz_axis": "at 87° to its shortest bond (to O)", "isotope": "63Cu", "quadrupole_coupling_size_MHz": 63.3, "highest_NQR_line_MHz": 31.7}, "Mo1": {"Vzz_1e21_V_per_m2": 7.3, "asymmetry": 0.79, "isotope": "95Mo", "quadrupole_coupling_size_MHz": 3.88, "highest_NQR_line_MHz": 1.06}, "Mo2": {"Vzz_1e21_V_per_m2": 10.8, "asymmetry": 0.47, "isotope": "95Mo", "quadrupole_coupling_size_MHz": 5.74, "highest_NQR_line_MHz": 1.66}, "C1": {"Vzz_1e21_V_per_m2": 3.47, "asymmetry": 0.78}, "C2": {"Vzz_1e21_V_per_m2": 3.45, "asymmetry": 0.32}, "C3": {"Vzz_1e21_V_per_m2": 3.29, "asymmetry": 0.8}, "C4": {"Vzz_1e21_V_per_m2": -2.28, "asymmetry": 0.78}, "C5": {"Vzz_1e21_V_per_m2": 3.57, "asymmetry": 0.47}, "C6": {"Vzz_1e21_V_per_m2": -2.23, "asymmetry": 0.9}, "C7": {"Vzz_1e21_V_per_m2": 3.7, "asymmetry": 0.2}, "C8": {"Vzz_1e21_V_per_m2": 2.86, "asymmetry": 0.15}, "C9": {"Vzz_1e21_V_per_m2": 3.18, "asymmetry": 0.2}, "C10": {"Vzz_1e21_V_per_m2": 2.81, "asymmetry": 0.16}, "C11": {"Vzz_1e21_V_per_m2": 3.27, "asymmetry": 0.08}, "C12": {"Vzz_1e21_V_per_m2": 4.0, "asymmetry": 0.15}, "C13": {"Vzz_1e21_V_per_m2": 3.12, "asymmetry": 0.4}, "C14": {"Vzz_1e21_V_per_m2": 2.56, "asymmetry": 0.6}, "C15": {"Vzz_1e21_V_per_m2": 3.01, "asymmetry": 0.37}, "C16": {"Vzz_1e21_V_per_m2": 3.59, "asymmetry": 0.19}, "O1": {"Vzz_1e21_V_per_m2": 6.22, "asymmetry": 0.52, "isotope": "17O", "quadrupole_coupling_size_MHz": 3.85, "highest_NQR_line_MHz": 1.1}, "O2": {"Vzz_1e21_V_per_m2": -3.81, "asymmetry": 0.96, "isotope": "17O", "quadrupole_coupling_size_MHz": 2.36, "highest_NQR_line_MHz": 0.627}, "O3": {"Vzz_1e21_V_per_m2": 2.95, "asymmetry": 0.62, "isotope": "17O", "quadrupole_coupling_size_MHz": 1.82, "highest_NQR_line_MHz": 0.514}, "O4": {"Vzz_1e21_V_per_m2": 11.0, "asymmetry": 0.96, "isotope": "17O", "quadrupole_coupling_size_MHz": 6.78, "highest_NQR_line_MHz": 1.8}, "O5": {"Vzz_1e21_V_per_m2": -12.1, "asymmetry": 0.7, "isotope": "17O", "quadrupole_coupling_size_MHz": 7.47, "highest_NQR_line_MHz": 2.08}, "O6": {"Vzz_1e21_V_per_m2": -3.73, "asymmetry": 0.45, "isotope": "17O", "quadrupole_coupling_size_MHz": 2.31, "highest_NQR_line_MHz": 0.668}, "O7": {"Vzz_1e21_V_per_m2": -2.4, "asymmetry": 0.84, "isotope": "17O", "quadrupole_coupling_size_MHz": 1.48, "highest_NQR_line_MHz": 0.403}, "O8": {"Vzz_1e21_V_per_m2": -4.71, "asymmetry": 0.27, "isotope": "17O", "quadrupole_coupling_size_MHz": 2.91, "highest_NQR_line_MHz": 0.862}, "O9": {"Vzz_1e21_V_per_m2": 4.82, "asymmetry": 0.73, "isotope": "17O", "quadrupole_coupling_size_MHz": 2.98, "highest_NQR_line_MHz": 0.825}}}, "structure": {"cell": {"a": 7.386, "b": 10.142, "c": 11.393, "alpha": 78.69, "beta": 87.56, "gamma": 84.25}, "sites": [["N", "2i", 0.1284, 0.4811, 0.6678], ["N", "2i", 0.1703, 0.2618, 0.5741], ["H", "2i", 0.0533, 0.5735, 0.8096], ["H", "2i", 0.1556, 0.7953, 0.7112], ["H", "2i", 0.1508, 0.0589, 0.595], ["H", "2i", 0.2031, 0.4202, 0.0763], ["H", "2i", 0.2878, 0.8221, 0.5013], ["H", "2i", 0.3091, 0.0429, 0.3956], ["H", "2i", 0.4016, 0.709, 0.3295], ["H", "2i", 0.4181, 0.2474, 0.2702], ["H", "2i", 0.4591, 0.5, 0.2494], ["H", "2i", 0.4417, 0.2625, 0.0113], ["Cu", "2i", 0.0631, 0.294, 0.7335], ["Mo", "2i", 0.1333, 0.9958, 0.1384], ["Mo", "2i", 0.4355, 0.0533, 0.8599], ["C", "2i", 0.1129, 0.5878, 0.72], ["C", "2i", 0.17, 0.7128, 0.6629], ["C", "2i", 0.2, 0.146, 0.5359], ["C", "2i", 0.2048, 0.4932, 0.5565], ["C", "2i", 0.2283, 0.686, 0.0881], ["C", "2i", 0.2307, 0.3742, 0.507], ["C", "2i", 0.2428, 0.7268, 0.5483], ["C", "2i", 0.2648, 0.6146, 0.492], ["C", "2i", 0.2892, 0.1379, 0.4263], ["C", "2i", 0.3219, 0.3758, 0.3956], ["C", "2i", 0.3325, 0.4558, 0.0426], ["C", "2i", 0.3492, 0.2524, 0.3555], ["C", "2i", 0.3539, 0.6152, 0.3782], ["C", "2i", 0.3636, 0.5904, 0.037], ["C", "2i", 0.3844, 0.4997, 0.3333], ["C", "2i", 0.4679, 0.3663, 0.0065], ["O", "1a", 0, 0, 0], ["O", "2i", -0.0109, 0.1169, 0.7583], ["O", "2i", 0.0729, 0.1512, 0.1697], ["O", "2i", 0.0819, 0.6417, 0.136], ["O", "2i", 0.2747, 0.8024, 0.0844], ["O", "2i", 0.3315, 0.2137, 0.8045], ["O", "2i", 0.317, 0.939, 0.8132], ["O", "2i", 0.3533, 0.9497, 0.2372], ["O", "2i", 0.3547, 0.0506, 0.0257]], "relaxed_in": "r²SCAN+rVV10", "starting_structure": "a measured one from the Crystallography Open Database"}, "ground_state": {"method": "r²SCAN+rVV10", "program": "dft", "energy_above_hull_meV_per_atom": 191, "magnetic_order": "ferromagnetic", "kind_of_order_is_decided_in_this_method": false}, "notes_on_the_results": {"notes": ["By Löwdin's projections, Cu's d orbitals hold 9.27 electrons, and dxy + dx²−y² − (dxz + dyz)/2 − dz² is −0.56, with z along the axis of Vzz. These counts move charge from anions to cations, so they compare only between sites with like neighbours, and to about 0.03 electron. A positive imbalance makes Vzz more positive, but uneven p orbitals, which aren't counted, often outweigh it.", "Where the asymmetry is near 1, Vzz's sign and axis say little.", "The remaining notes are on the crystal's structure and ground state.", "The magnetic order is undecided, since the lowest states are too close to rank with confidence.", "The gap depends on the order: in r²SCAN+rVV10 and on the same k-points, another state, with opposed spins and no net moment, has a gap that is 0.07 eV wider."]}, "run_times": {"this_property": ["r²SCAN+rVV10 single point with electric field gradients (79 atoms, 60 k-points, spin-polarised): 3.3 min on 16 vCPUs (AMD EPYC).", "r²SCAN+rVV10 single point (79 atoms, 60 k-points, spin-polarised): 3.8 min on 16 vCPUs (AMD EPYC).", "Together these used 1.9 vCPU-hours."]}}